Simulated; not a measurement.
{"formula": "Y2Ru2O7", "space_group": "Fd-3m", "property": "a calculation that gave no result", "of": {"calculation": "a search for hops in a learned potential", "settings": {"ion": "O", "by": "interstitial"}}, "method": {"name": "a search for hops in a learned potential, for the crystal as relaxed in r²SCAN", "program": "UPET 0.3.1, and the DFT code"}, "notes": ["The remaining notes are on the crystal's structure and ground state.", "r²SCAN can choose the wrong magnetic order, or give one to a crystal that really has none."], "caution": "The crystal's structure or ground state is in some doubt; see the notes after the results.", "structure": {"origin_choice": 2, "cell": {"a": 10.148}, "sites": [["Y", "16c", 0, 0, 0], ["Ru", "16d", 0.5, 0.5, 0.5], ["O", "8a", 0.125, 0.125, 0.125], ["O", "48f", 0.4138, 0.125, 0.125]], "relaxed_in": "r²SCAN", "starting_structure": "a calculated one from the Materials Project"}, "ground_state": {"method": "r²SCAN", "program": "dft", "energy_above_hull_meV_per_atom": 0, "magnetic_order": "antiferromagnetic", "kind_of_order_is_decided_in_this_method": false}, "notes_on_the_results": {"notes": ["No barrier is given for interstitial O, since the search in the learned potential failed to reach the saddle of a hop that may decide the barrier. So DFT had no sound path to calculate. The search ran in the learned potential PET-OMat, in a supercell of 88 atoms that repeats every 10.1 Å, with the crystal's lattice held. The interstitial and its saddles were then relaxed again in a cell of 176 atoms (14.3 Å), whose energies are given. The potential has no notion of charge. The interstitial can rest in several forms. Form A is at (0.10, 0.15, 0.60), with 3 Ru at 1.99 Å and 6 O at 2.19 to 2.50 Å. Form B, which is 0.30 eV higher, is at (0.04, 0.30, 0.04), with 1 Ru at 2.04 Å and 2 Y at 2.23 Å. Form C, which is 0.56 eV higher, is at (0.11, 0.11, 0.32), with 2 Y at 2.18 Å and 1 O at 1.44 Å. Energies are counted from the interstitial's lowest form. The interstitial's lowest hops are one from form A to form A, of 0.77 Å along ⟨110⟩, with its saddle at 0.05 eV; one from form B to form B, in which 2 atoms move together, by 2.08 and 2.08 Å, at 0.42 eV; one from form A to form B, in which 2 atoms move together, by 1.91 and 1.67 Å, at 0.49 eV; one from form A to form B, in which 2 atoms move together, by 2.44 and 1.67 Å, at 0.49 eV; another from form A to form B, in which 2 atoms move together, by 2.44 and 1.67 Å, at 0.49 eV. Of 28 candidate hops, 8 were followed to a saddle, and 2 of those proved to be several hops in a row. As the potential relaxes them, without DFT, the hops that it followed to a saddle cross the crystal in all three directions at 0.49 eV, which is at best an upper limit. That figure doesn't count as a value. Halfway along, and roughly relaxed by the potential in the smaller cell, one hop whose saddle wasn't reached lies at 0.36 eV. The search broke down there, so that is no result. Every barrier, place, length and energy here, but the perfect crystal's, comes from structures that the learned potential relaxed and DFT didn't. Fixed settings of the search for hops, unless a run says otherwise: BFGS relaxes the defect's forms to 0.015 eV/Å or for 150 steps, whichever comes first. Each hop is first relaxed halfway along, in up to 5 of the roomiest ways past the atoms in between. Only hops that may bear on a barrier, and a few more, get a band, by one of those ways. Another way gets one only if its middle lies below that band's top, so a lower way can be missed. A band starts with 5 to 9 images between its ends, and has springs of 1 eV/Å² and the improved tangent. FIRE moves it to 0.3 eV/Å or for 25 steps, and then, with its top image climbing and looser limits for the others, to 0.04 eV/Å or for 80 steps. A band that passes a resting place is split there. A top image that hasn't settled is then moved on its own, by BFGS. A hop is given up if its ends relax to other places, if over 0.12 eV/Å is left on its top image, or if an atom jumps over 2.2 Å between images. In a larger cell BFGS relaxes each form and saddle to 0.01 eV/Å or for 110 steps, with a saddle kept from moving along its band. Any band still running 120 minutes into the search is stopped, and so is any relaxation at 180 minutes. Within one search, any second potential only recalculates the energies, with no atom moved, and its figures aren't given here.", "The remaining notes are on the crystal's structure and ground state.", "The magnetic order is undecided, since the states that were compared may fill their orbitals differently.", "In its magnetic order, a distortion shifts atoms by up to 0.01 Å, which is averaged out in the structure that is given.", "Without a U, the gap in r²SCAN of a compound with moments on an open d shell can be several times too narrow.", "The ground state leaves out spin–orbit coupling, which is strong on Ru, and can change or remove the moments, and with them the order and any gap."]}, "run_times": {"this_calculation": ["The learned potential PET-OMat, relaxations and nudged elastic bands for an interstitial's hops, then single points of the smaller cell in MACE-MPA-0 (89 atoms, at least 8 paths, minima and saddles relaxed again with 177 atoms): 11 min on 16 vCPUs (Intel Xeon)."]}}